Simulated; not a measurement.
{"material": "amorphous SiO₂/largely crystalline HfO₂ with an oxide layer of 75% Tm and 25% C", "family": "dipole layers between amorphous silica and largely crystalline hafnia", "design": {"dopant": "Tm", "codopant": "C", "share": 25}, "added_cations_1e14_per_cm2": {"C": 1.81, "Tm": 5.44}, "method": "Learned potentials made this structure. NEP89 quenched the two films, and PET-MAD relaxed them, and then, with every mass set to 25 u, melted the middle of the stack at 5000 K, held it at 3200 K for 4.5 ps, cooled it to 1400 K in 9 ps and then to 100 K, and relaxed it. r²SCAN in our DFT code at 500 eV (PAW, Γ point, dipole correction) then relaxed it for up to 12 steps, towards 0.12 eV/Å. Atoms tagged 0 stayed where the potentials put them, and those tagged 2 moved as one body. The undoped stacks' and crystalline oxides' values were calculated beforehand in our DFT code, with the same PAW files. A threshold shift is the vacuum step of a blank, which is the same stack with a layer of HfO₂, less this stack's. The learned potential is poor for open 4f shells, so it melted Lu in place of Tm, and only the DFT relaxation tells the two apart. There Tm is trivalent, with its 4f electrons held in the core, so their levels are left out of the gap. In trials with C alone, no chain of bonds joined the silica to the hafnia in 12 of 16 cells. The shift of such a cell is that of two separate faces with the oxide between them, and not of a bonded gate stack. About half of the carbon was free CO₂.", "check_against_measurements": "This method missed its check: for six elements, differences between mean shifts were 0.32 V off, where 0.25 was allowed and predicting no change gives 0.44. That supports a large change's direction, and not its size. The other quantities are unchecked. No measured shift was compared for C. No measured shift was compared for Tm.", "limits": "There is no silicon channel, gate metal or fixed charge, and the layer was put at the interface by hand. The potentials have no explicit long-range electrostatics. PET-MAD's energies favour large dipoles more than r²SCAN's do, so it probably exaggerates differences between layers. The slab's free faces can set its gap. The melt's height is fixed by an assumed volume for each oxide, which the added thickness mostly repeats.", "note": "This is one small glass. Its step scatters from glass to glass by 0.6 to 1.2 V, depending on the layer, so only the mean of many is a prediction. A state's shares are as our DFT code divides it among the atoms, and another division would give other shares.", "caution": "Some of these results are doubtful; see the notes after them.", "zero_of_the_shifts": "The blank only adds HfO₂ to HfO₂, which should shift nothing, yet its vacuum step lies 0.26 ± 0.05 V from that of the stack with no layer, for an unknown cause. So the zero of these shifts is unsure by about that much, and those from the blank were mostly more negative than the measured ones.", "threshold_shift_of_all_cells_V": {"mean": -0.318, "standard_error": 0.092, "cells": 124, "mean_from_the_stack_with_no_layer": -0.047}, "r2SCAN": {"vacuum_step_hafnia_less_silica_eV": -1.177, "slab_gap_eV": 4.195, "highest_filled_state_shares": {"O": 0.95, "Si": 0.0, "Hf": 0.05, "Tm": 0.0, "C": 0.0}, "lowest_empty_state_shares": {"O": 0.41, "Si": 0.0, "Hf": 0.57, "Tm": 0.01, "C": 0.0}, "threshold_shift_V": -0.449, "largest_force_left_eV_per_angstrom": 0.095, "dopants": {"C": {"effective_coordination_number": 2.96, "oxygen_bond_angstrom": 1.279, "share_of_its_oxygens_on_Si": 0.0, "share_of_its_oxygens_on_Hf": 0.67}, "Tm": {"effective_coordination_number": 5.25, "oxygen_bond_angstrom": 2.214, "share_of_its_oxygens_on_Si": 0.52, "share_of_its_oxygens_on_Hf": 0.52}}, "Si_O_Si_bridges": 42, "oxygens_on_one_Si": 12, "O_O_bonds": 0}, "structure_from_the_learned_potentials": {"cell_angstrom": [10.5, 10.5, 29.0], "elements": "O Si O O O O O O O O O O O Si Si Si O O Si Si O O O O Si Si O Si Si O Si O Si O O O O Si O Si Si O O O Si O O O O O Si O O O O O O O Si O Si O Si O O Si Si Si Si O O O O Hf O O O Hf O O O Hf O O Hf O O Hf Hf O O Hf O O O O Hf O O O O Hf Hf O Hf O Hf Hf O Hf O O O Hf O O Hf O O Hf O O O Hf Hf O Hf O O O O Hf Hf O O Hf O O O O O Hf O O O O Tm O Tm O O O O Tm Tm Tm O O O C O Tm C O O", "tags": "100110001110111100110010000011100110110001111101011010011110000111001100121121222111221122211111122121222221211212221121221121112212211221112221111111111111111111111", "positions_angstrom": [[8.57, 7.861, 12.508], [8.002, 7.991, 5.931], [7.133, 3.147, 7.302], [7.852, 6.543, 9.362], [2.861, 5.689, 11.076], [8.863, 3.274, 5.394], [6.727, 7.056, 5.544], [1.797, 2.548, 8.381], [1.599, 4.152, 12.583], [3.294, 1.92, 13.267], [5.076, 5.844, 9.904], [3.029, 1.208, 6.467], [9.898, 10.084, 12.082], [8.734, 9.1, 11.462], [0.173, 3.793, 11.816], [5.26, 4.306, 14.158], [7.755, 9.486, 5.27], [6.931, 1.698, 5.045], [4.827, 1.568, 13.1], [4.323, 9.365, 12.367], [6.109, 5.636, 7.677], [7.339, 0.576, 7.406], [0.218, 3.654, 10.189], [2.779, 5.827, 8.283], [5.842, 5.8, 6.09], [6.678, 1.872, 8.172], [9.803, 2.257, 7.85], [6.895, 0.259, 5.847], [4.461, 8.948, 9.404], [8.193, 3.177, 16.234], [9.825, 3.258, 16.002], [10.271, 7.116, 8.062], [10.006, 3.238, 6.532], [2.819, 9.3, 12.903], [5.108, 10.484, 13.342], [5.298, 10.439, 5.849], [7.133, 1.816, 9.674], [7.093, 1.17, 11.151], [10.113, 4.796, 6.977], [2.876, 5.554, 6.683], [8.895, 7.682, 8.721], [5.826, 8.116, 9.065], [8.457, 1.776, 11.776], [3.3, 7.858, 9.683], [2.593, 5.452, 12.643], [0.265, 2.243, 12.466], [8.03, 8.326, 7.516], [10.253, 3.859, 17.486], [1.516, 6.285, 6.098], [4.509, 9.836, 10.768], [9.941, 1.129, 11.62], [4.183, 9.732, 8.015], [7.375, 10.04, 11.26], [0.881, 2.665, 5.882], [4.234, 6.1, 5.96], [9.224, 8.641, 9.978], [5.735, 1.795, 11.755], [5.421, 4.551, 15.811], [3.494, 6.256, 9.704], [3.01, 3.944, 6.49], [10.464, 6.344, 6.638], [6.355, 4.455, 5.275], [4.367, 0.51, 7.053], [9.636, 4.857, 12.344], [0.04, 1.123, 10.089], [6.258, 6.542, 9.014], [2.219, 2.569, 6.801], [7.271, 3.165, 5.689], [0.343, 2.399, 9.126], [6.309, 5.112, 13.314], [9.401, 7.14, 5.632], [5.075, 1.674, 7.955], [7.393, 7.276, 20.177], [9.195, 10.053, 23.527], [3.144, 9.724, 19.14], [0.385, 7.301, 20.339], [5.695, 8.59, 22.133], [8.321, 3.256, 18.598], [2.195, 0.813, 21.947], [2.196, 3.338, 22.135], [7.446, 0.847, 23.902], [6.805, 5.867, 16.534], [8.998, 9.009, 18.514], [8.987, 1.366, 18.286], [7.444, 7.471, 22.423], [3.943, 6.097, 23.894], [4.405, 9.103, 15.787], [6.983, 8.972, 18.511], [2.195, 10.055, 23.528], [3.946, 8.905, 23.954], [9.193, 0.807, 21.944], [5.876, 1.222, 19.747], [7.322, 10.21, 20.043], [7.322, 5.143, 18.344], [2.581, 1.613, 18.0], [2.385, 4.221, 16.315], [9.399, 0.262, 19.802], [3.945, 0.847, 23.898], [2.195, 8.588, 22.136], [3.744, 4.739, 13.622], [5.696, 6.064, 21.942], [2.13, 0.916, 19.807], [3.945, 2.222, 22.428], [9.195, 3.333, 22.138], [5.695, 4.806, 23.524], [7.442, 3.657, 23.953], [3.944, 7.474, 22.425], [3.526, 10.46, 17.194], [7.444, 8.905, 23.95], [0.885, 5.509, 16.833], [8.099, 6.34, 15.136], [0.446, 3.654, 23.953], [3.988, 1.853, 20.265], [5.696, 10.056, 23.527], [9.197, 8.584, 22.135], [0.442, 6.095, 23.903], [9.187, 6.301, 19.74], [5.978, 7.257, 17.942], [9.198, 6.057, 21.942], [2.186, 8.019, 19.686], [2.189, 6.062, 21.944], [3.946, 3.656, 23.953], [9.35, 4.418, 19.817], [0.12, 8.538, 17.294], [0.444, 7.468, 22.428], [5.435, 10.31, 18.281], [5.551, 6.119, 19.681], [4.011, 7.325, 20.252], [0.446, 8.904, 23.955], [7.444, 6.098, 23.894], [4.416, 1.476, 16.226], [2.195, 4.806, 23.526], [7.444, 2.22, 22.428], [9.364, 9.336, 15.818], [1.776, 9.575, 16.471], [0.445, 2.219, 22.427], [5.695, 3.339, 22.133], [7.469, 2.355, 20.314], [0.724, 9.778, 19.306], [0.382, 1.728, 20.303], [5.698, 0.813, 21.946], [9.195, 4.805, 23.527], [0.443, 0.845, 23.899], [6.217, 2.443, 18.076], [5.602, 2.659, 14.142], [10.422, 4.604, 15.142], [6.736, 7.106, 13.359], [4.502, 4.742, 18.921], [9.887, 6.287, 13.859], [1.704, 6.585, 13.359], [7.335, 9.945, 16.622], [0.539, 7.214, 15.639], [1.822, 7.169, 17.974], [6.566, 1.628, 16.068], [1.868, 2.925, 14.435], [2.171, 8.366, 14.615], [8.142, 0.46, 14.879], [3.706, 7.046, 15.408], [5.08, 7.962, 12.566], [8.328, 10.079, 15.748], [5.876, 7.494, 15.382], [3.961, 3.304, 17.48], [4.644, 7.871, 15.549], [0.204, 2.072, 15.416], [9.841, 6.612, 17.831]]}, "structure_after_r2SCAN": {"cell_angstrom": [10.5, 10.5, 29.0], "elements": "O Si O O O O O O O O O O O Si Si Si O O Si Si O O O O Si Si O Si Si O Si O Si O O O O Si O Si Si O O O Si O O O O O Si O O O O O O O Si O Si O Si O O Si Si Si Si O O O O Hf O O O Hf O O O Hf O O Hf O O Hf Hf O O Hf O O O O Hf O O O O Hf Hf O Hf O Hf Hf O Hf O O O Hf O O Hf O O Hf O O O Hf Hf O Hf O O O O Hf Hf O O Hf O O O O O Hf O O O O Tm O Tm O O O O Tm Tm Tm O O O C O Tm C O O", "tags": "100110001110111100110010000011100110110001111101011010011110000111001100121121222111221122211111122121222221211212221121221121112212211221112221111111111111111111111", "positions_angstrom": [[8.579, 7.896, 12.419], [8.002, 7.991, 5.931], [7.133, 3.147, 7.302], [7.862, 6.549, 9.379], [2.854, 5.65, 10.988], [8.863, 3.274, 5.394], [6.727, 7.056, 5.544], [1.797, 2.548, 8.381], [1.542, 4.211, 12.497], [3.258, 1.97, 13.014], [5.1, 5.858, 9.906], [3.029, 1.208, 6.467], [9.91, 10.116, 12.065], [8.759, 9.151, 11.407], [0.127, 3.842, 11.735], [5.23, 4.319, 14.004], [7.755, 9.486, 5.27], [6.931, 1.698, 5.045], [4.79, 1.609, 12.937], [4.289, 9.43, 12.286], [6.109, 5.636, 7.677], [7.339, 0.576, 7.406], [0.194, 3.681, 10.12], [2.779, 5.827, 8.283], [5.842, 5.8, 6.09], [6.678, 1.872, 8.172], [9.803, 2.257, 7.85], [6.895, 0.259, 5.847], [4.481, 8.951, 9.385], [8.149, 3.253, 15.989], [9.783, 3.306, 15.772], [10.271, 7.116, 8.062], [10.006, 3.238, 6.532], [2.77, 9.436, 12.769], [5.094, 10.543, 13.245], [5.298, 10.439, 5.849], [7.222, 1.844, 9.639], [7.112, 1.196, 11.104], [10.113, 4.796, 6.977], [2.876, 5.554, 6.683], [8.895, 7.682, 8.721], [5.848, 8.12, 9.057], [8.444, 1.797, 11.796], [3.328, 7.86, 9.674], [2.573, 5.467, 12.545], [0.248, 2.306, 12.419], [8.03, 8.326, 7.516], [10.214, 3.894, 17.254], [1.516, 6.285, 6.098], [4.531, 9.884, 10.705], [9.931, 1.162, 11.611], [4.183, 9.732, 8.015], [7.39, 10.065, 11.207], [0.881, 2.665, 5.882], [4.234, 6.1, 5.96], [9.249, 8.683, 9.931], [5.717, 1.815, 11.608], [5.408, 4.551, 15.646], [3.52, 6.26, 9.673], [3.01, 3.944, 6.49], [10.464, 6.344, 6.638], [6.355, 4.455, 5.275], [4.367, 0.51, 7.053], [9.572, 4.904, 12.212], [0.029, 1.14, 10.086], [6.274, 6.546, 9.007], [2.219, 2.569, 6.801], [7.271, 3.165, 5.689], [0.342, 2.399, 9.111], [6.259, 5.113, 13.126], [9.401, 7.14, 5.632], [5.075, 1.674, 7.955], [7.404, 7.321, 19.926], [9.207, 10.063, 23.256], [3.15, 9.729, 18.882], [0.388, 7.306, 20.073], [5.707, 8.599, 21.862], [8.326, 3.287, 18.368], [2.207, 0.822, 21.676], [2.208, 3.347, 21.864], [7.458, 0.856, 23.631], [6.809, 5.865, 16.335], [8.998, 9.049, 18.248], [8.962, 1.387, 18.009], [7.456, 7.48, 22.152], [3.956, 6.107, 23.623], [4.336, 9.049, 15.538], [6.998, 8.987, 18.259], [2.208, 10.064, 23.257], [3.958, 8.915, 23.683], [9.205, 0.816, 21.672], [5.885, 1.238, 19.482], [7.332, 10.24, 19.775], [7.349, 5.182, 18.161], [2.586, 1.61, 17.751], [2.36, 4.211, 16.13], [9.396, 0.294, 19.533], [3.958, 0.857, 23.627], [2.208, 8.597, 21.865], [3.708, 4.74, 13.508], [5.708, 6.073, 21.67], [2.127, 0.912, 19.546], [3.957, 2.232, 22.156], [9.207, 3.342, 21.867], [5.708, 4.816, 23.252], [7.454, 3.666, 23.682], [3.956, 7.483, 22.154], [3.54, 10.459, 16.957], [7.456, 8.914, 23.679], [0.885, 5.53, 16.624], [8.081, 6.372, 14.94], [0.459, 3.664, 23.682], [3.998, 1.866, 19.989], [5.708, 10.065, 23.256], [9.209, 8.594, 21.864], [0.455, 6.105, 23.632], [9.182, 6.293, 19.496], [5.984, 7.273, 17.71], [9.211, 6.066, 21.671], [2.188, 8.026, 19.442], [2.202, 6.071, 21.673], [3.958, 3.666, 23.682], [9.393, 4.419, 19.574], [0.109, 8.557, 17.069], [0.457, 7.477, 22.157], [5.444, 10.334, 18.012], [5.564, 6.146, 19.45], [4.021, 7.342, 19.992], [0.458, 8.913, 23.683], [7.457, 6.108, 23.623], [4.404, 1.476, 15.98], [2.207, 4.815, 23.255], [7.456, 2.229, 22.157], [9.373, 9.339, 15.554], [1.761, 9.602, 16.278], [0.458, 2.228, 22.156], [5.707, 3.349, 21.861], [7.489, 2.365, 20.055], [0.725, 9.781, 19.085], [0.383, 1.743, 20.026], [5.71, 0.823, 21.675], [9.208, 4.814, 23.256], [0.455, 0.854, 23.627], [6.203, 2.472, 17.83], [5.566, 2.684, 13.973], [10.413, 4.631, 14.926], [6.706, 7.104, 13.17], [4.536, 4.764, 18.688], [9.888, 6.375, 13.684], [1.715, 6.65, 13.197], [7.333, 9.92, 16.35], [0.538, 7.243, 15.434], [1.825, 7.164, 17.741], [6.571, 1.62, 15.848], [1.831, 2.904, 14.273], [2.198, 8.399, 14.458], [8.142, 0.463, 14.623], [3.662, 6.967, 15.301], [4.984, 8.0, 12.516], [8.33, 10.073, 15.484], [5.829, 7.444, 15.182], [3.969, 3.302, 17.279], [4.597, 7.798, 15.37], [0.137, 2.087, 15.234], [9.843, 6.627, 17.601]]}, "notes_on_the_results": {"known_limit": "Where our DFT code holds a lanthanide's 4f shell in the core, it uses pslibrary's PAW files with an added f projector. That projector was set by agreement with VASP, so a repeat in VASP isn't wholly independent. "}, "run_times": ["melt and quench of 2 cells with the learned potential PET-MAD, 64 runs (165 atoms): 2,733 to 6,020 s each on 4 vCPUs (AMD EPYC).", "r²SCAN relaxation in our DFT code, 126 runs (165 atoms): 150 to 1,183 s each on 16 vCPUs (AMD EPYC, Intel Xeon).", "HSE06 single point in our DFT code, 4 runs (165 atoms): 540 to 1,807 s each on 16 vCPUs (AMD EPYC, Intel Xeon)."]}